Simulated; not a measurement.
{"formula": "IrSbP", "space_group": "P2_1/c", "property": "refractive index and optical absorption", "method": {"name": "r²SCAN by independent particles, moved to HSE06's gap, without excitons, local fields, phonons or spin–orbit coupling", "program": "dft", "known_error": "In our tests on 54 crystals with direct gaps over 1.2 eV, it missed the refractive index measured below the gap by 3% on average, while Abbe numbers were about a quarter too high, and absorption near the edge was often only half the measured."}, "notes": ["If p, d or f levels of Ir and Sb form a band edge, spin–orbit coupling mixes them, which can brighten a weak or forbidden transition, though not one that parity forbids, and can shrink the spread between polarisations.", "The onsets share the error of HSE06's gap. In our tests on nine compounds of Pd, Pt or Ir without moments, none an oxide, fluoride or chloride, HSE06 missed the measured gap by 0.3 eV on average, either way.", "Coordinates of k are in the reciprocal axes of the conventional cell."], "caution": "Some of these results are doubtful; see the notes after them.", "structure": {"cell": {"a": 6.246, "b": 6.19, "c": 6.265, "beta": 112.44}, "sites": [["Ir", "4e", 0.2058, 0.0168, 0.2018], ["Sb", "4e", 0.3434, 0.623, 0.1372], ["P", "4e", 0.1487, 0.136, 0.8254]], "relaxed_in": "r²SCAN", "starting_structure": "a calculated one from the Alexandria database"}, "values": {"refractive_index_at_long_wavelengths": 4.01, "electronic_permittivity": 16.1, "refractive_index_at_589_nm": 5.09, "refractive_index_at_589_nm_by_polarisation": {"at 19° from c": 4.67, "at 41° from a": 5.22, "along b": 5.4}, "birefringence_at_long_wavelengths": 0.184, "birefringence_at_589_nm": 0.722, "abbe_number": null, "onset_of_direct_absorption_at_1_per_μm_eV": 1.62, "onset_above_band_gap_eV": 0.16, "onset_of_direct_absorption_at_10_per_μm_eV": 1.98, "direct_absorption_at_589_nm_per_μm": 20, "efficiency_of_an_ideal_solar_cell_0.5_μm_thick_by_direct_absorption_percent": 27.6}, "ground_state": {"method": "r²SCAN", "program": "dft", "energy_above_hull_meV_per_atom": 0, "magnetic_order": "none"}, "notes_on_the_results": {"notes": ["Every transition is moved up by 0.33 eV, which makes the least direct gap 1.49 eV, as in HSE06. The band gap in HSE06 is 1.46 eV, and without phonons nothing is absorbed between the two.", "The transition across r²SCAN's least direct gap, at a point near k = (0.45, 0.48, −0.54), is weak: its Kane energy 2|p|²/m is 0.22 eV, as a mean over polarisations. Several states lie at each end, and the Kane energy is summed over those at one end. The first transition at that point whose mean Kane energy is 1 eV or more lies 0.51 eV higher.", "Some polarisation reaches 1 per μm at 1.55 eV, and at 1.64 eV all of them do, a spread of 0.09 eV. The first polarisation lies at 37° from a and the last at 21° from c, 84° apart.", "Up to 8 eV, the mean ε₂, smoothed, has a peak of 25 at 4.2 eV.", "Light of 589 nm lies above the direct gap, so the index there is the real part of a complex one, which we haven't tested and which can change fast with the wavelength. The mean index doesn't rise from 656 nm to 486, where it is 5.01 and 4.76, so it has no Abbe number.", "Sunlight (AM1.5G) offers 30.4 mA/cm² above the band gap of 1.46 eV, of which a film 500 nm thick on a mirror, with no reflection at its front, absorbs 25.9. With only the radiative loss of a perfect absorber with that gap, a film's efficiency would be 27.6%.", "Spin–orbit coupling, which is left out, narrows the least direct gap by 0.09 eV, and may move the onsets by as much.", "The remaining notes are on the crystal's structure and ground state.", "Without spin–orbit coupling, a narrow gap in r²SCAN of a compound of Sb, Te, Hg or Tl can be too wide as well as too narrow."]}, "run_times": {"this_property": ["HSE06 single point with band energies (12 atoms, 72 k-points, bands at 10 k-points): 45 s on 16 vCPUs (AMD EPYC).", "r²SCAN single point with independent-particle optics, 2 runs (12 atoms, 72 k-points): 18 s (1 k-point for the optics, 37 empty bands) and 8.6 min (65 empty bands) on 4 vCPUs (AMD EPYC).", "Together these used 48 vCPU-minutes."]}}